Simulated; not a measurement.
{"what": "Modifying a surface, as before an etch: added HCl, on bare Cu₂O(111)", "coverage": "9 HCl molecules in the cell, which is 7.3 per nm², or 9/4 for each (1×1) cell of the unreconstructed face", "series": "The coverage changes, through 1, 3, 6, 9, 12 and 18 in the cell.", "method": "Plane-wave PAW DFT in our DFT code, with a smooth cutoff centred on 570 eV, a Γ-centred 2×2 mesh, a dipole correction, and Gaussian smearing of 0.02 eV, extrapolated to zero. Slabs and gases were relaxed in r²SCAN+rVV10. RPBE, rev-vdW-DF2 and HSE06 are single points on the r²SCAN+rVV10 structures and lattice, and of those only rev-vdW-DF2 has dispersion. The cell keeps the untreated lattice, so a modified layer can be strained. Energies have no zero-point, thermal or spin–orbit terms, and none is a barrier. Each slab's energy had a search for lower electronic states, spin-polarised ones included (a lighter one in HSE06). Each gas is the lowest of a few shapes, in each functional's own lowest spin, which needn't be the measured ground state.", "starting_surface": "Cu₆₄O₃₂, over 124.0 Å². The slab was cut from the bulk crystal, with 4 trilayers, of which the lowest 2 are held. Its back is bare and relaxed. This is the stoichiometric face, whose singly bonded Cu have sunk sideways, 1.6 Å from their sites, and move easily. A face without them may be more stable, and wasn't tried.", "search": "Basin hopping with short anneals, on the learned potentials PET-MAD-XS and PET-MAD-S (1.6), which have no spin, tried 13,695 structures, with the added atoms on the surface, in its bonds and beneath it. From the lowest, 400 more were tried on another learned potential. The lowest structures with other added elements were also tried here, first on a learned potential. The structure shown was missed by this coverage's own search, and made from the lowest with another element in the added one's place. The surface's own atoms could move, but none was added or lost. A structure didn't count if a molecule had come off (but for a hydride that hydrogen bonds hold), if two like added atoms had bonded, if one lay among the held atoms, or if it stood over 6 Å above the starting top. DFT calculated 21 of them and relaxed 13, with PET-MAD-S choosing the optimiser's steps. The lowest in this cell needn't be the real surface's form, nor one that it can reach.", "known_errors": "This surface's values haven't been checked against measurements. On elemental metals, r²SCAN+rVV10 overbound 14 measured adatoms by a mean 12% of their bonds (0.41 eV), and RPBE erred by 5%. Against nine measured enthalpies of reactions among main-group gases, the bare electronic energies were off by a mean 2% (0.16 eV) in r²SCAN+rVV10, 8% in RPBE, 5% in rev-vdW-DF2 and 2% in HSE06. Against four of tungsten's fluorides, which also lack spin–orbit coupling, r²SCAN+rVV10 overbound by a mean 7% (0.9 eV). Removal energies haven't been checked against measurements, and aren't etch rates. They can jump by several eV between coverages, with how well the hole heals. Of about 1,600 whose remaining atoms another calculation also reached, a fifth were over 10% lower with the rest in its lowest known form. RPBE's removal energies can be far below the others'. In one test each on Si, TiN and HfO₂, relaxing the slabs in RPBE at its own volume raised them by 1, 5 and 19% (up to 0.65 eV), which closed under a fifth of that difference. A second search, twice as hard and from another seed, ended over 0.05 eV a cell above or below the first in 3 of 78 plain overlayers, and in 33 of 76 rebuilt layers. Those 33 differed by a median 3% of the mean reaction energy (0.04 eV), and four by over 10%. On the same structures and one k-point, VASP differed from our DFT code by a mean 0.7% in both 173 reaction energies (0.01 eV) and 100 removal energies (0.03 eV). Lower structures can still have been missed. A rebuilt layer's shift of levels depends on the structure that its search ended in, which all the methods share. In 76 such layers a second search moved it by a mean 22% (0.24 eV) in r²SCAN+rVV10, and by up to 2 eV, with a change of sign. It moved 78 plain overlayers' shifts by a mean 4%, and seven of those by 0.05 to 0.5 eV. ", "lowest_structure_in_r²SCAN+rVV10": "Back bonds broken in the cell: 28. Added atoms that lie beneath a neighbour, other than H on N, O or a halogen: 2. Atoms other than H, N, O, S and halogens that lie over 1.2 Å from the starting places that they best match: 9 Cu (up to 2.8 Å; 4 lifted by over 1.5 Å, and at most 2.8). With so many moved, another matching of the atoms could give far fewer broken and new bonds. Still whole: 0 of the 9 HCl. New bonds among the surface's own atoms: 10 Cu–Cu and 2 Cu–O. Formed, and still on the surface: 3 H₂O (3 bonded to an atom of the surface).", "reaction_energies_eV (negative is downhill)": [{"reaction": "HCl(g) → HCl(surface, split or whole)", "mean_from_the_starting_surface": {"r²SCAN+rVV10": -1.57, "RPBE": -0.96, "rev-vdW-DF2": -1.39, "HSE06": -1.47}, "methods_on_its_sign": "they agree", "mean_from_6_to_9_in_the_cell": {"r²SCAN+rVV10": -1.05, "RPBE": -0.42, "rev-vdW-DF2": -0.87, "HSE06": -1.17}}], "taking_off_an_atom": {"about": "The energy to take one atom of the surface into the gas, alone or with ligands from within 5 Å. PET-MAD-S ranked up to 12 unlike atoms that have enough within that reach, mostly with only their own and the nearest others, and DFT relaxed what the easiest of those left behind. That had no further search, so each value is an upper bound on its reaction's energy in this cell. A lone atom was taken from a modified site. Bonds and moves are net changes, since a like atom can drop into the hole. Only these products were tried.", "from_this_surface": [{"leaves_as": "CuCl(g)", "its_unpaired_electrons_in_r²SCAN+rVV10": 0, "energy_eV": {"r²SCAN+rVV10": 2.63, "RPBE": 1.02, "rev-vdW-DF2": 2.06, "HSE06": 1.57}, "methods_on_the_sign": "they agree", "bonds_cut": {"Cu–Cl": 3, "Cu–O": 1}, "net_bonds_gained_by_the_rest": {"Cu–Cu": 1, "Cu–Cl": 1}, "its_ligands": "It had 1 of its 1 ligand already.", "atoms_tried": 10, "largest_move_of_the_rest_Å": 3.53}, {"leaves_as": "H₂O(g)", "its_unpaired_electrons_in_r²SCAN+rVV10": 0, "energy_eV": {"r²SCAN+rVV10": 0.61, "RPBE": 0.0, "rev-vdW-DF2": 0.43, "HSE06": 0.34}, "methods_on_the_sign": "too near zero to tell", "bonds_cut": {"Cu–O": 1}, "net_bonds_gained_by_the_rest": {"Cu–Cu": 1}, "its_ligands": "It had 2 of its 2 ligands already.", "atoms_tried": 4, "largest_move_of_the_rest_Å": 0.45}]}, "the_modified_layer": {"about": "All in r²SCAN+rVV10, as means over each group. For the surface's own atoms, two numbers are the values before and after the modification. Bonds are judged by distance. A back bond joins two of the starting surface's atoms, other than H and terminal groups, and counts as broken once it's 25% longer or another atom has gone into it. ICOHP (more negative for a stronger covalent bond, and not a bond energy) and the bond order ICOBI come from our DFT code's own, still provisional projection, and compare only between bonds of the same elements. Bader's charges are left out where their basins are in doubt. Löwdin's depend on the projection, and show only trends.", "added_atoms": [{"atoms": "6 Cl, bonded to 2 Cu", "height_over_those_Å": 1.06, "Bader_charge_e": -0.59, "Löwdin_charge_e": -0.47, "Cl–Cu": {"length_Å": 2.218, "range_Å": [2.13, 2.36], "ICOHP_eV": -2.07, "ICOBI": 0.31}}, {"atoms": "1 Cl, bonded to 2 Cu, with at least one of those over 0.6 Å above it", "height_over_those_Å": -0.59, "Bader_charge_e": -0.63, "Löwdin_charge_e": -0.48, "Cl–Cu": {"length_Å": 2.329, "range_Å": [2.15, 2.51], "ICOHP_eV": -1.69, "ICOBI": 0.24}}, {"atoms": "1 Cl, bonded to 3 Cu, with at least one of those over 0.6 Å above it", "height_over_those_Å": -0.69, "Bader_charge_e": -0.6, "Löwdin_charge_e": -0.45, "Cl–Cu": {"length_Å": 2.303, "range_Å": [2.14, 2.44], "ICOHP_eV": -1.64, "ICOBI": 0.23}}, {"atoms": "1 Cl, bonded to 3 Cu", "height_over_those_Å": 0.75, "Bader_charge_e": -0.63, "Löwdin_charge_e": -0.5, "Cl–Cu": {"length_Å": 2.298, "range_Å": [2.2, 2.36], "ICOHP_eV": -1.62, "ICOBI": 0.23}}, {"atoms": "9 H, bonded to 1 O", "height_over_those_Å": 0.35, "Bader_charge_e": 0.61, "Löwdin_charge_e": 0.4, "H–O": {"length_Å": 0.974, "ICOHP_eV": -9.08, "ICOBI": 0.75}}], "lowest_and_highest_added_atom_over_the_starting_top_Å": [-0.78, 3.14], "mean_distance_to_the_nearest_like_added_atom_Å": {"H": 2.25, "Cl": 3.64}, "the_surface's_atoms": [{"atoms": "6 Cu, bonded to 1 Cl of the added atoms", "rise_Å": 0.2, "Bader_charge_e": [0.48, 0.53], "change_of_Löwdin_charge_e": 0.01, "back_bonds_an_atom": {"before": 4.5, "kept": 2.3, "broken": 2.2, "new": {"Cu": 1.7, "O": 0.2}}, "kept_back_bonds": {"to": "Cu, O", "length_Å": [2.363, 2.477], "ICOHP_eV": [-1.36, -1.21], "ICOBI": [0.203, 0.154]}}, {"atoms": "1 lifted Cu, bonded to 2 Cl of the added atoms", "rise_Å": 2.82, "Bader_charge_e": [0.32, 0.65], "change_of_Löwdin_charge_e": 0.2, "back_bonds_an_atom": {"before": 5.0, "kept": 0.0, "broken": 5.0, "new": {"O": 1.0}}}, {"atoms": "1 Cu, bonded to 3 Cl of the added atoms", "rise_Å": 1.24, "Bader_charge_e": [0.63, 0.63], "change_of_Löwdin_charge_e": 0.01, "back_bonds_an_atom": {"before": 5.0, "kept": 1.0, "broken": 4.0}, "kept_back_bonds": {"to": "O", "length_Å": [1.849, 2.15], "ICOHP_eV": [-2.67, -1.07], "ICOBI": [0.305, 0.14]}}, {"atoms": "3 lifted Cu, bonded to 3 Cl of the added atoms", "rise_Å": 1.81, "Bader_charge_e": [0.64, 0.59], "change_of_Löwdin_charge_e": -0.04, "back_bonds_an_atom": {"before": 4.3, "kept": 0.3, "broken": 4.0, "new": {"Cu": 1.0}}, "kept_back_bonds": {"to": "O", "length_Å": [1.802, 2.143], "ICOHP_eV": [-3.28, -1.29], "ICOBI": [0.426, 0.148]}}, {"atoms": "3 O, bonded to 1 H of the added atoms", "rise_Å": -0.17, "Bader_charge_e": [-1.1, -1.18], "change_of_Löwdin_charge_e": 0.16, "back_bonds_an_atom": {"before": 3.3, "kept": 2.7, "broken": 0.7}, "kept_back_bonds": {"to": "Cu", "length_Å": [1.821, 1.919], "ICOHP_eV": [-3.04, -2.3], "ICOBI": [0.389, 0.278]}}, {"atoms": "1 O, bonded to 2 H of the added atoms", "rise_Å": 0.0, "Bader_charge_e": [-1.14, -1.26], "change_of_Löwdin_charge_e": 0.29, "back_bonds_an_atom": {"before": 4.0, "kept": 1.0, "broken": 3.0}, "kept_back_bonds": {"to": "Cu", "length_Å": [1.869, 1.851], "ICOHP_eV": [-2.63, -2.72], "ICOBI": [0.327, 0.307]}}, {"atoms": "2 lifted O, bonded to 2 H of the added atoms", "rise_Å": 2.87, "Bader_charge_e": [-1.08, -1.18], "change_of_Löwdin_charge_e": 0.28, "back_bonds_an_atom": {"before": 3.0, "kept": 0.5, "broken": 2.5, "new": {"Cu": 0.5}}, "kept_back_bonds": {"to": "Cu", "length_Å": [1.802, 2.143], "ICOHP_eV": [-3.28, -1.29], "ICOBI": [0.426, 0.148]}}], "broken_back_bonds_in_the_cell": 28}, "levels_eV": {"about": "The edges are the highest filled and lowest empty levels on the mesh, from the vacuum over the top face. The whole slab's are often states of its untreated back, so the upper half's take only levels with a third or more of their weight above about the starting slab's middle, and can jump by 1 eV or more as a level crosses that share. They are a thin slab's, which may be surface states, and aren't the bulk's ionisation energy or electron affinity.", "edges": {"r²SCAN+rVV10": {"before": {"whole_slab": [-5.18, -4.31], "upper_half": [-5.18, -4.31]}, "after": {"whole_slab": [-5.35, -4.42], "upper_half": [-5.35, -3.95]}}, "HSE06": {"before": {"whole_slab": [-5.82, -3.77], "upper_half": [-5.82, -3.77]}, "after": {"whole_slab": [-6.21, -4.12], "upper_half": [-6.21, -3.6]}}}, "rise_of_the_vacuum_level_over_the_held_atoms'_potential": {"r²SCAN+rVV10": 0.18, "RPBE": 0.24, "rev-vdW-DF2": 0.15, "HSE06": 0.41}}, "other_structures": {"others_that_r²SCAN+rVV10_relaxed_to_within_0.01_to_0.2_eV_a_cell": 2, "some_with_other_sites_or_bonds (which needn't be the next lowest)": [{"r²SCAN+rVV10_energy_above_this_one_eV_a_cell": 0.07, "added_atoms": "8 H bonded to 1 O; 6 Cl bonded to 2 Cu; 2 Cl bonded to 1 Cu; 1 Cl bonded to 2 Cu, with at least one of those over 0.6 Å above it; 1 H bonded to 2 O. Broken bonds of the surface's own: 21. New ones: 12."}, {"r²SCAN+rVV10_energy_above_this_one_eV_a_cell": 0.56, "added_atoms": "9 H bonded to 1 O; 3 Cl bonded to 1 Cu; 3 Cl bonded to 2 Cu; 2 Cl bonded to 2 Cu, with at least one of those over 0.6 Å above it; 1 Cl bonded to 3 Cu. Broken bonds of the surface's own: 19. New ones: 13."}]}, "structure": {"about": "Relaxed in r²SCAN+rVV10, in Cartesian Å, and without its 48 deepest atoms.", "cell": [[11.965, 0.0, 0.0], [-5.982, 10.362, 0.0], [0.0, 0.0, 28.0]], "added": ["H 2.41 9.27 13.72", "H 7.92 0.34 13.48", "H -0.30 4.28 13.37", "H 1.14 3.93 12.95", "Cl 4.41 8.28 12.70", "Cl 0.68 6.98 12.51", "Cl 9.34 1.85 12.28", "Cl 0.85 0.43 12.02", "Cl -3.09 6.01 12.01", "Cl 3.22 4.55 11.99", "Cl 5.04 0.58 11.98", "H -3.19 8.98 11.30", "H 6.16 3.65 11.26", "H 8.78 2.14 10.23", "Cl -0.71 4.03 10.09", "Cl 2.24 9.46 10.09", "H 0.77 7.68 9.82", "H 7.46 2.93 9.80"], "others": ["O 1.61 9.81 13.69", "O 0.28 3.54 13.18", "Cu 0.21 9.11 12.20", "Cu 2.96 6.80 11.97", "Cu -0.41 2.27 11.59", "Cu 4.12 10.21 11.57", "Cu -1.03 6.22 11.11", "O -3.20 8.96 10.33", "O 6.16 3.69 10.29", "Cu 0.13 0.37 9.98", "Cu 3.04 5.19 9.95", "Cu 5.40 0.38 9.89", "Cu -3.29 5.91 9.89", "Cu 3.98 8.22 9.78", "Cu 5.85 5.46 9.75", "Cu 7.17 8.14 9.74", "Cu -1.57 8.21 9.70", "Cu 4.51 2.98 9.68", "Cu 2.78 0.38 9.67", "Cu 1.14 3.05 9.63", "O 5.56 7.27 9.50", "O 0.00 7.18 9.49", "O 2.81 2.23 9.48", "O 8.26 2.44 9.46", "O 11.67 0.40 8.17", "O 2.74 5.59 8.16", "O 5.75 0.39 8.07", "O 8.73 5.59 8.06", "Cu 5.67 7.28 7.66", "Cu 2.80 2.17 7.66", "Cu -0.07 7.22 7.65", "Cu 8.60 2.24 7.65", "Cu -4.76 9.91 7.49", "Cu 4.25 4.72 7.48", "Cu -1.75 9.88 7.44", "Cu 2.80 7.29 7.43", "Cu -3.23 7.33 7.43", "Cu 4.26 9.86 7.42", "Cu 1.29 4.68 7.42", "Cu -0.22 2.10 7.42", "Cu 5.71 2.11 7.39", "Cu 7.22 4.77 7.37", "Cu 1.25 9.91 7.35", "Cu -1.75 4.73 7.35", "O -3.27 9.05 6.75", "O 5.73 3.86 6.75", "O -0.24 3.84 6.75", "O 2.76 9.02 6.74"]}, "beyond_DFT": {"method": "The RPA is exact exchange and the random-phase approximation's correlation on PBEsol's orbitals, in our DFT code, as single points without spin on the r²SCAN+rVV10 structures, and rSE adds renormalised single excitations. The slabs have one shifted k-point, or 2×2 where that needed a large correction, and 10 Å or more of vacuum, and the response a cutoff of 200 eV, with our DFT code's own corrections for the mesh and that cutoff. A 2×2 mesh moved three such energies by at most 2%, and six with large corrections by 1 to 22% (about 0.02 eV at most). 400 eV moved three on Si(100) by about 1%. These values haven't been checked against measurements.", "k_mesh": "1×1", "reaction": "HCl(g) → HCl(surface, split or whole)", "mean_from_the_starting_surface_eV": {"RPA": -1.41, "RPA+rSE": -1.61}}, "run_times": ["r²SCAN+rVV10 relaxation of the starting surface in our DFT code, with other functionals' single points (96 atoms): 4,288 s on 16 vCPUs (Intel Xeon).", "r²SCAN+rVV10 relaxations of a gas in our DFT code, with other functionals' single points, 3 runs (2 to 3 atoms): 291 to 800 s each on 8 vCPUs (AMD EPYC).", "relaxations with the treatment undone, on the learned potential PET-MAD-S (1.6): 26 s on 16 vCPUs (Intel Xeon 6975P-C).", "HSE06 single points in our DFT code, from r²SCAN+rVV10's states (96 atoms): 1,711 s on 32 vCPUs (AMD EPYC).", "basin hopping on the learned potentials PET-MAD-XS and PET-MAD-S (1.6), 2 runs (114 atoms): 2,618 to 6,748 s each on 16 vCPUs (AMD EPYC, Intel Xeon).", "random changes to structures, with no calculation, 2 runs: 7 to 8 s each on 4 vCPUs (AMD EPYC, Intel Xeon).", "relaxations with a learned potential, and not DFT, 4 runs (114 atoms): 2 to 61 s each on one shared H100.", "r²SCAN+rVV10 relaxations of a coverage's candidates in our DFT code, with other functionals' single points, 2 runs (114 atoms): 3,118 to 6,506 s each on 16 vCPUs (AMD EPYC, Intel Xeon 6975P-C).", "r²SCAN+rVV10 relaxations of the surfaces that products leave behind, in our DFT code, with other functionals' single points (111 atoms): 6,860 s on 16 vCPUs (AMD EPYC 9755).", "HSE06 single points in our DFT code, from r²SCAN+rVV10's states (114 atoms): 163 s on one H100.", "the RPA on PBEsol's orbitals, in our DFT code, 3 runs (2 to 114 atoms): 12 to 66 s each on one H100."]}